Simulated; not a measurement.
{"material": "amorphous SiO₂/largely crystalline HfO₂ with an oxide layer of 75% Zr and 25% Ce", "family": "dipole layers between amorphous silica and largely crystalline hafnia", "design": {"dopant": "Ce", "codopant": "Zr", "share": 75}, "added_cations_1e14_per_cm2": {"Ce": 1.81, "Zr": 5.44}, "method": "Learned potentials made this structure. NEP89 quenched the two films, and PET-MAD relaxed them, and then, with every mass set to 25 u, melted the middle of the stack at 5000 K, held it at 3200 K for 4.5 ps, cooled it to 1400 K in 9 ps and then to 100 K, and relaxed it. r²SCAN at 500 eV (PAW, Γ point, dipole correction) then relaxed it for up to 12 steps, towards 0.12 eV/Å. Atoms tagged 0 stayed where the potentials put them, and those tagged 2 moved as one body. The undoped stacks' and crystalline oxides' values were calculated beforehand in the DFT code, with the same PAW files. A threshold shift is the vacuum step of a blank, which is the same stack with a layer of HfO₂, less this stack's.", "check_against_measurements": "This method missed its check: for six elements, differences between mean shifts were 0.32 V off, where 0.25 was allowed and predicting no change gives 0.44. That supports a large change's direction, and not its size. The other quantities are unchecked. No measured shift was compared for Ce. No measured shift was compared for Zr.", "limits": "There is no silicon channel, gate metal or fixed charge, and the layer was put at the interface by hand. The potentials have no explicit long-range electrostatics. PET-MAD's energies favour large dipoles more than r²SCAN's do, so it probably exaggerates differences between layers. The slab's free faces can set its gap. The melt's height is fixed by an assumed volume for each oxide, which the added thickness mostly repeats.", "note": "This is one small glass. Its step scatters from glass to glass by 0.6 to 1.2 V, depending on the layer, so only the mean of many is a prediction. A state's shares are as the DFT code divides it among the atoms, and another division would give other shares.", "zero_of_the_shifts": "The blank only adds HfO₂ to HfO₂, which should shift nothing, yet its vacuum step lies 0.26 ± 0.05 V from that of the stack with no layer, for an unknown cause. So the zero of these shifts is unsure by about that much, and those from the blank were mostly more negative than the measured ones.", "threshold_shift_of_all_cells_V": {"mean": -0.289, "standard_error": 0.06, "cells": 124, "mean_from_the_stack_with_no_layer": -0.02}, "r2SCAN": {"vacuum_step_hafnia_less_silica_eV": -1.741, "slab_gap_eV": 1.341, "highest_filled_state_shares": {"O": 0.95, "Si": 0.0, "Hf": 0.04, "Zr": 0.0, "Ce": 0.0}, "lowest_empty_state_shares": {"O": 0.05, "Si": 0.0, "Hf": 0.0, "Zr": 0.0, "Ce": 0.95}, "threshold_shift_V": 0.725, "largest_force_left_eV_per_angstrom": 0.117, "dopants": {"Ce": {"effective_coordination_number": 6.1, "oxygen_bond_angstrom": 2.313, "share_of_its_oxygens_on_Si": 0.29, "share_of_its_oxygens_on_Hf": 0.64}, "Zr": {"effective_coordination_number": 5.07, "oxygen_bond_angstrom": 2.078, "share_of_its_oxygens_on_Si": 0.5, "share_of_its_oxygens_on_Hf": 0.46}}, "Si_O_Si_bridges": 39, "oxygens_on_one_Si": 18, "O_O_bonds": 0}, "structure_from_the_learned_potentials": {"cell_angstrom": [10.5, 10.5, 29.0], "elements": "O Si O O O Si Si Si Si O O Si O O O O Si O O O O O O Si O Si O O O O O Si O O O O Si O O Si O O Si O Si Si O O O Si Si Si Si O Si Si O Si O O O Si Si O O O O O O O O O O Hf O O O Hf Hf Hf O O O Hf O O O O Hf Hf Hf Hf O Hf Hf O O O O O Hf Hf O O O Hf Hf Hf O O O O O O O Hf O O O O O O O Hf O O Hf Hf Hf O O Hf O O O O Hf O O O O O O Hf O O O O Zr O O O Zr O O Zr O Zr O Ce Zr O O O O Zr O Ce", "tags": "100111011111110000011000110101110111101010111000010100011101000001110001222211122121211111112122112221212221222211121112211212122111221122112212111111111111111111111111", "positions_angstrom": [[4.805, 1.467, 11.581], [4.524, 10.298, 5.673], [1.972, 4.996, 6.219], [3.526, 0.08, 9.72], [5.448, 7.204, 11.259], [4.784, 1.714, 13.174], [3.104, 3.962, 6.79], [5.508, 7.539, 15.323], [6.389, 9.918, 13.821], [0.766, 8.448, 10.319], [5.178, 5.102, 12.92], [0.536, 9.097, 11.807], [2.411, 2.247, 10.7], [5.883, 2.732, 13.797], [4.598, 0.019, 7.311], [3.506, 0.895, 5.01], [0.924, 6.164, 6.684], [7.426, 4.479, 6.066], [9.435, 8.549, 8.383], [10.337, 5.222, 17.635], [3.415, 2.47, 13.606], [1.912, 10.171, 6.615], [0.801, 6.593, 8.254], [9.848, 1.529, 6.018], [0.919, 8.116, 13.018], [8.836, 2.517, 17.751], [3.828, 8.836, 5.449], [2.408, 4.855, 14.016], [4.62, 3.964, 6.122], [8.41, 3.266, 13.277], [4.565, 4.908, 10.456], [10.416, 7.545, 9.236], [3.237, 8.404, 7.968], [0.76, 1.94, 14.124], [5.006, 0.287, 13.882], [1.824, 3.764, 16.502], [3.808, 1.569, 10.32], [7.57, 10.186, 7.266], [3.613, 3.451, 18.415], [2.565, 8.672, 6.493], [9.502, 9.556, 11.944], [9.697, 3.078, 6.424], [9.197, 3.572, 11.906], [9.51, 6.464, 10.009], [6.321, 7.707, 10.019], [2.15, 1.126, 5.893], [9.974, 0.565, 7.331], [9.91, 5.659, 6.3], [6.497, 2.114, 6.654], [4.654, 4.101, 9.094], [7.138, 0.727, 6.083], [8.148, 9.859, 11.142], [8.919, 4.444, 6.772], [8.658, 4.427, 8.391], [4.135, 9.626, 8.596], [8.311, 5.438, 9.632], [5.433, 8.764, 9.156], [4.546, 5.959, 11.697], [6.092, 4.233, 8.268], [1.282, 0.012, 12.315], [2.488, 2.455, 6.789], [8.942, 10.105, 8.149], [6.124, 3.7, 6.725], [1.508, 7.546, 6.01], [8.492, 1.073, 5.238], [8.255, 4.474, 10.947], [8.53, 0.116, 9.702], [7.004, 6.383, 9.328], [3.309, 4.565, 8.255], [6.03, 0.002, 5.137], [0.724, 1.404, 5.16], [4.56, 2.488, 9.238], [3.561, 2.714, 22.172], [5.311, 3.831, 22.453], [0.064, 5.241, 21.971], [5.304, 5.202, 23.922], [1.216, 9.339, 20.201], [5.391, 7.916, 18.694], [7.302, 0.036, 19.837], [7.064, 1.248, 23.563], [7.062, 10.491, 21.981], [10.357, 2.461, 18.445], [1.81, 10.452, 23.935], [1.061, 10.437, 14.533], [7.059, 7.965, 22.164], [5.294, 6.521, 20.179], [1.822, 4.228, 20.264], [1.03, 6.652, 19.393], [3.028, 9.524, 16.837], [3.807, 0.186, 19.819], [10.266, 8.251, 19.143], [8.332, 6.152, 17.028], [3.55, 5.242, 21.972], [0.061, 0.646, 19.959], [8.815, 3.83, 22.456], [8.808, 5.204, 23.923], [9.929, 9.879, 15.294], [5.538, 1.246, 19.741], [8.817, 10.452, 23.933], [5.312, 10.453, 23.936], [5.309, 9.083, 22.463], [3.728, 5.073, 19.803], [3.558, 10.49, 21.979], [3.644, 9.04, 18.747], [0.064, 2.715, 22.174], [3.555, 6.493, 23.557], [1.812, 3.832, 22.46], [2.072, 2.193, 17.72], [0.063, 10.492, 21.975], [0.058, 7.966, 22.167], [5.315, 2.395, 23.983], [1.804, 7.645, 23.986], [8.743, 1.312, 20.316], [8.756, 4.082, 20.422], [9.011, 2.451, 16.116], [3.563, 1.245, 23.563], [2.019, 1.331, 19.617], [8.625, 4.993, 15.377], [5.67, 3.725, 16.071], [1.814, 2.394, 23.99], [5.309, 7.642, 23.985], [6.974, 9.21, 18.248], [5.457, 9.291, 20.363], [7.056, 6.495, 23.552], [3.522, 6.218, 18.192], [7.054, 5.241, 21.967], [7.159, 5.336, 19.892], [8.81, 9.083, 22.459], [0.064, 1.244, 23.563], [1.518, 8.32, 17.408], [1.789, 0.657, 16.359], [10.44, 4.946, 19.708], [7.066, 2.716, 22.169], [8.805, 7.645, 23.984], [1.056, 6.37, 15.42], [5.497, 3.989, 20.119], [1.807, 9.083, 22.46], [3.557, 7.966, 22.173], [6.955, 7.015, 15.773], [6.642, 6.243, 18.147], [1.808, 5.203, 23.934], [8.813, 2.395, 23.99], [8.852, 9.15, 20.371], [0.057, 6.497, 23.557], [9.759, 2.185, 11.26], [7.748, 1.236, 17.909], [4.832, 8.422, 16.575], [4.27, 6.473, 15.012], [1.059, 2.158, 12.112], [8.909, 6.463, 19.503], [7.847, 3.84, 18.048], [9.977, 10.186, 18.269], [2.373, 7.023, 13.937], [9.228, 7.924, 17.255], [7.127, 10.306, 12.379], [1.646, 6.334, 17.371], [0.166, 4.121, 12.48], [4.297, 4.243, 14.422], [2.574, 9.012, 14.913], [5.565, 2.664, 18.052], [8.511, 9.812, 16.703], [5.789, 8.405, 13.964], [7.577, 8.461, 10.635], [3.837, 0.926, 17.743], [3.146, 6.607, 12.144], [7.536, 3.358, 14.988], [7.242, 10.256, 15.163], [0.455, 4.172, 14.886]]}, "structure_after_r2SCAN": {"cell_angstrom": [10.5, 10.5, 29.0], "elements": "O Si O O O Si Si Si Si O O Si O O O O Si O O O O O O Si O Si O O O O O Si O O O O Si O O Si O O Si O Si Si O O O Si Si Si Si O Si Si O Si O O O Si Si O O O O O O O O O O Hf O O O Hf Hf Hf O O O Hf O O O O Hf Hf Hf Hf O Hf Hf O O O O O Hf Hf O O O Hf Hf Hf O O O O O O O Hf O O O O O O O Hf O O Hf Hf Hf O O Hf O O O O Hf O O O O O O Hf O O O O Zr O O O Zr O O Zr O Zr O Ce Zr O O O O Zr O Ce", "tags": "100111011111110000011000110101110111101010111000010100011101000001110001222211122121211111112122112221212221222211121112211212122111221122112212111111111111111111111111", "positions_angstrom": [[4.81, 1.42, 11.425], [4.524, 10.298, 5.673], [1.972, 4.996, 6.219], [3.443, 0.064, 9.672], [5.334, 7.191, 11.18], [4.683, 1.69, 12.997], [3.104, 3.962, 6.79], [5.353, 7.506, 15.191], [6.27, 9.928, 13.738], [0.758, 8.464, 10.277], [5.135, 5.136, 12.89], [0.515, 9.168, 11.724], [2.422, 2.288, 10.595], [5.76, 2.728, 13.608], [4.598, 0.019, 7.311], [3.506, 0.895, 5.01], [0.924, 6.164, 6.684], [7.426, 4.479, 6.066], [9.435, 8.549, 8.383], [10.111, 5.066, 17.408], [3.297, 2.454, 13.353], [1.912, 10.171, 6.615], [0.801, 6.593, 8.254], [9.848, 1.529, 6.018], [0.838, 8.208, 12.976], [8.671, 2.41, 17.628], [3.828, 8.836, 5.449], [2.308, 4.751, 13.988], [4.62, 3.964, 6.122], [8.384, 2.976, 13.161], [4.551, 4.808, 10.465], [10.405, 7.536, 9.223], [3.237, 8.404, 7.968], [0.692, 1.855, 14.081], [4.88, 0.293, 13.765], [1.628, 3.682, 16.49], [3.782, 1.562, 10.195], [7.57, 10.186, 7.266], [3.471, 3.277, 18.278], [2.565, 8.672, 6.493], [9.489, 9.645, 11.901], [9.697, 3.078, 6.424], [9.196, 3.489, 11.853], [9.51, 6.458, 10.014], [6.301, 7.704, 10.016], [2.15, 1.126, 5.893], [9.974, 0.565, 7.331], [9.91, 5.659, 6.3], [6.497, 2.114, 6.654], [4.651, 4.069, 9.066], [7.138, 0.727, 6.083], [8.102, 9.864, 11.125], [8.919, 4.444, 6.772], [8.658, 4.427, 8.391], [4.135, 9.626, 8.596], [8.311, 5.427, 9.638], [5.45, 8.798, 9.158], [4.473, 5.925, 11.638], [6.092, 4.233, 8.268], [1.308, 0.053, 12.207], [2.488, 2.455, 6.789], [8.942, 10.105, 8.149], [6.124, 3.7, 6.725], [1.508, 7.546, 6.01], [8.492, 1.073, 5.238], [8.254, 4.447, 10.948], [8.476, 0.105, 9.684], [7.004, 6.379, 9.346], [3.309, 4.565, 8.255], [6.03, 0.002, 5.137], [0.724, 1.404, 5.16], [4.555, 2.45, 9.108], [3.368, 2.48, 22.004], [5.118, 3.596, 22.285], [-0.129, 5.006, 21.803], [5.111, 4.967, 23.754], [1.029, 9.129, 20.043], [5.221, 7.77, 18.547], [7.131, -0.139, 19.699], [6.871, 1.013, 23.394], [6.869, 10.256, 21.813], [10.166, 2.384, 18.383], [1.617, 10.217, 23.766], [0.916, 10.327, 14.415], [6.865, 7.73, 21.996], [5.096, 6.343, 20.023], [1.629, 4.012, 20.066], [0.834, 6.422, 19.215], [2.83, 9.384, 16.74], [3.638, 0.011, 19.687], [10.089, 8.047, 18.997], [8.127, 6.0, 16.858], [3.356, 5.007, 21.803], [-0.118, 0.454, 19.837], [8.622, 3.595, 22.288], [8.615, 4.97, 23.755], [9.781, 9.765, 15.183], [5.376, 1.07, 19.621], [8.623, 10.217, 23.765], [5.118, 10.218, 23.768], [5.116, 8.848, 22.295], [3.554, 4.901, 19.63], [3.365, 10.256, 21.811], [3.45, 8.87, 18.63], [-0.13, 2.48, 22.006], [3.362, 6.258, 23.389], [1.619, 3.597, 22.292], [1.911, 2.059, 17.641], [-0.13, 10.258, 21.807], [-0.136, 7.732, 21.998], [5.122, 2.16, 23.814], [1.611, 7.41, 23.818], [8.571, 1.111, 20.21], [8.552, 3.881, 20.256], [8.943, 2.342, 16.013], [3.37, 1.011, 23.394], [1.839, 1.144, 19.496], [8.388, 4.824, 15.189], [5.507, 3.522, 15.957], [1.621, 2.16, 23.822], [5.116, 7.408, 23.816], [6.802, 9.079, 18.096], [5.285, 9.102, 20.204], [6.863, 6.26, 23.384], [3.334, 6.033, 18.017], [6.861, 5.006, 21.799], [6.98, 5.166, 19.733], [8.616, 8.848, 22.291], [-0.13, 1.009, 23.395], [1.338, 8.139, 17.262], [1.617, 0.523, 16.266], [10.24, 4.7, 19.518], [6.872, 2.481, 22.001], [8.612, 7.41, 23.815], [0.846, 6.249, 15.255], [5.33, 3.805, 19.929], [1.614, 8.848, 22.292], [3.364, 7.731, 22.004], [6.783, 6.925, 15.623], [6.464, 6.115, 17.999], [1.615, 4.968, 23.765], [8.62, 2.161, 23.821], [8.667, 8.942, 20.205], [-0.136, 6.262, 23.388], [9.915, 2.227, 11.135], [7.591, 1.135, 17.786], [4.684, 8.345, 16.465], [4.108, 6.449, 14.882], [1.174, 2.212, 12.103], [8.74, 6.259, 19.349], [7.665, 3.731, 17.876], [9.791, 10.032, 18.134], [2.218, 6.94, 13.841], [9.042, 7.762, 17.115], [7.068, 10.326, 12.339], [1.457, 6.154, 17.222], [0.08, 4.13, 12.542], [4.199, 4.218, 14.316], [2.454, 8.906, 14.816], [5.412, 2.464, 17.915], [8.374, 9.662, 16.58], [5.675, 8.417, 13.876], [7.548, 8.433, 10.691], [3.674, 0.78, 17.638], [3.032, 6.509, 12.067], [7.417, 3.138, 14.825], [7.096, 10.314, 15.083], [0.249, 4.055, 14.86]]}, "run_times": ["melt and quench of 2 cells with the learned potential PET-MAD, 64 runs (168 atoms): 2,177 to 7,781 s each on 4 vCPUs (AMD EPYC, Intel Xeon).", "r²SCAN relaxation, 128 runs (168 atoms): 385 to 3,536 s each on 16 vCPUs (AMD EPYC, Intel Xeon).", "HSE06 single point, 4 runs (168 atoms): 550 to 2,776 s each on 16 vCPUs (AMD EPYC, Intel Xeon)."]}